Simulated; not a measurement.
{"formula": "K2EuSiSe5", "space_group": "P2_1/c", "property": "relaxed structure and ground state", "method": {"name": "HSEsol", "program": "our DFT code", "in_general": "The crystal is relaxed with density functional theory in our DFT code, a plane-wave PAW code, using HSEsol, a hybrid of PBEsol with a quarter of exact exchange at short range, with spin. DFT starts from a learned potential's guess (PET-MAD or PET-OMat) where that lies near the starting structure, and from the starting structure too where the guess goes far. A few collinear magnetic orders are tried wherever a moment survives, and the relaxation keeps the starting symmetry unless such an order lowers it. All this is at 0 K, for perfectly ordered crystals, without zero-point energy, spin–orbit coupling, a Hubbard U or long-range dispersion forces. Here r²SCAN relaxes each crystal first and searches its magnetic orders. HSEsol then relaxes it again on a coarser k-mesh, and its energy is corrected to the usual mesh by the change that r²SCAN shows between the two. In HSE06, where we tested it, that leaves an error of about 2 meV per atom in an insulator, and up to 20 in a metal. Where both functionals give a crystal no moments and a gap of over 0.15 eV, and r²SCAN shows that the coarser mesh displaces its structure, that is corrected in the same way.", "caveats": ["With divalent europium a hybrid's gap can depend on the code. In HSE06, on the same structures of 18 such crystals, VASP's gap was 6 to about 75% narrower than that of our DFT code, with a median of 13%. The difference was mostly about 0.2 eV, so it matters most in narrow gaps. Our DFT code is probably nearer to HSE06's own result, since its all-electron and PAW gaps agreed within 3% in three such crystals, though no independent code has confirmed that.", "HSEsol keeps HSE06's screening length, which HSE06's authors chose partly by its agreement with 13 solids' measured band gaps, and this crystal may have been among them."]}, "notes": ["Eu's 4f electrons are in the valence. Functionals often place such levels poorly, and we haven't tested HSEsol on them."], "structure": {"cell": {"a": 11.562, "b": 9.825, "c": 8.857, "beta": 91.69}, "sites": [["K", "4e", 0.0604, 0.1979, 0.0454], ["K", "4e", 0.1973, 0.556, 0.8726], ["Eu", "4e", 0.4853, 0.2318, 0.1019], ["Si", "4e", 0.2543, 0.0213, 0.79], ["Se", "4e", 0.0752, 0.5148, 0.1938], ["Se", "4e", 0.247, 0.6247, 0.4943], ["Se", "4e", 0.2869, 0.2399, 0.8509], ["Se", "4e", 0.4011, 0.5382, 0.1398], ["Se", "4e", 0.4105, 0.5628, 0.6597]], "relaxed_in": "HSEsol", "starting_structure": "a measured one from the Crystallography Open Database", "before_relaxation": {"space_group": "P2_1/c", "cell": {"a": 11.669, "b": 9.844, "c": 8.917, "beta": 91.58}, "sites": [["K", "4e", 0.0602, 0.1973, 0.0443], ["K", "4e", 0.1959, 0.5581, 0.8718], ["Eu", "4e", 0.4838, 0.2337, 0.1029], ["Si", "4e", 0.2526, 0.0218, 0.7879], ["Se", "4e", 0.0742, 0.5159, 0.1947], ["Se", "4e", 0.2427, 0.622, 0.4944], ["Se", "4e", 0.2855, 0.2404, 0.8495], ["Se", "4e", 0.3977, 0.5405, 0.139], ["Se", "4e", 0.4063, 0.5638, 0.6556]]}}, "values": {"volume_Å3_per_atom": 27.93, "density_g_per_cm3": 4.31, "formation_energy_eV_per_atom": -1.24, "band_gap_eV": 2.11, "least_direct_gap_eV": 2.13, "magnetic_order": "ferromagnetic", "net_spin_moment_μB_per_formula_unit": 7.0, "largest_atomic_spin_moment_μB": 6.91}, "measured": ["Measured at 171 K: a = 11.669 Å, b = 9.844 Å, c = 8.917 Å and β = 91.58° (Evenson and Dorhout, Inorganic Chemistry, 2001; COD 4319632). The relaxed volume is 1.8% smaller. In the measured cell, the relaxed fractional coordinates put every atom within 0.07 Å of its measured place."], "notes_on_the_results": {"notes": ["Relaxed K₂EuSiSe₅: space group P2_1/c, 36 atoms in the primitive cell, 27.93 Å³ per atom, 4.31 g/cm³", "Neighbours: K1 has 8 Se at 3.20 to 3.87 Å and 1 Si at 3.67 Å. K2 has 7 Se at 3.15 to 3.48 Å. Eu has 9 Se at 3.07 to 3.40 Å. Si has 4 Se (2 at 2.24, 1 at 2.26 and 1 at 2.31 Å) [SiSe₄ tetrahedron, angles 98 to 116°]. Se1 has 1 Si at 2.24 Å and 6 K at 3.24 to 3.84 Å. Se2 has 1 Si at 2.31 Å, 1 Se at 2.43 Å (Si–Se–Se 106°), 4 K at 3.36 to 3.87 Å and 1 Eu at 3.40 Å. Se3 has 1 Si at 2.24 Å, 2 Eu at 3.15 and 3.24 Å and 3 K (1 at 3.20, 1 at 3.28 and 1 at 3.76 Å). Se4 has 1 Si at 2.26 Å, 3 Eu (1 at 3.18, 1 at 3.22 and 1 at 3.40 Å) and 1 K at 3.30 Å. Se5 has 1 Se at 2.43 Å, 3 Eu (1 at 3.07, 1 at 3.12 and 1 at 3.14 Å) and 1 K at 3.15 Å. The shortest K–K distance is 3.92 Å and Eu–Si 4.00 Å.", "DFT ends in this structure both from the starting structure and from a learned potential's guess. Those two relaxations were in r²SCAN, from whose result HSEsol went on.", "Formation energy: −1.240 eV per atom, from bcc K (space group Im-3m), distorted bcc Eu (space group Cmme, antiferromagnetic in the lowest state that our search found in HSEsol), Si (space group Fd-3m) and trigonal Se (space group P3_121).", "Magnetism: ferromagnetic, with a net moment of 7.00 μB per formula unit (μ₀M = 0.324 T). The moments within atomic spheres, whose radii are about 0.4 of each atom's shortest bond and so grow with it, are Eu 6.91 μB. This order is the lowest that a search in r²SCAN found from 13 collinear starts. HSEsol didn't give both parallel and opposed spins in states that can be compared, so no energy between orders is given. In r²SCAN itself, the best order with opposed spins lies within 0.1 meV per Eu of parallel spins.", "r²SCAN had relaxed the crystal to 28.66 Å³ per atom.", "Band gap (HSEsol): 2.11 eV, indirect, from the zone-boundary point k = (0.5, 0.5, 0) to a point near k = (0.29, 0, 0.25). Both edges belong to the majority spin. The least direct gap within one spin is 2.13 eV, at a point near k = (0.29, 0, 0.25). On this structure r²SCAN's gap is 0.57 eV, and direct. Here k is in the reciprocal axes of the conventional cell."]}, "run_times": {"this_calculation": ["The learned potential PET-OMat, first guess at the structure, which DFT may not use (36 atoms): 8 s on 4 vCPUs (Intel Xeon).", "Our DFT code, r²SCAN single point, 25 runs (spin-polarised): from 17 s (36 atoms, 12 k-points) to 3.2 min (36 atoms, 64 k-points) on 16 vCPUs, summing to 25 min.", "Our DFT code, r²SCAN single point (36 atoms, 4 k-points, spin-polarised): 35 s on 4 vCPUs (AMD EPYC).", "Our DFT code, r²SCAN relaxation, 2 runs (36 atoms, spin-polarised): 62 s (12 k-points, 8 steps) and 2.9 min (24 k-points, 10 steps) on 16 vCPUs (AMD EPYC).", "Our DFT code, HSEsol single point, 2 runs (36 atoms, 4 k-points, spin-polarised): 8.1 to 14 min each on 32 vCPUs (AMD EPYC).", "Our DFT code, PBEsol+U single point (36 atoms, 4 k-points, spin-polarised): 84 s on 4 vCPUs (Intel Xeon).", "Our DFT code, HSEsol relaxation (36 atoms, 4 k-points, spin-polarised, 13 steps): 2.1 h on 32 vCPUs (AMD EPYC).", "Our DFT code, r²SCAN single point with band energies, 3 runs (36 atoms, 54 k-points, spin-polarised): from 95 s (bands at 21 k-points) to 2.9 min (bands at 72 k-points) on 16 vCPUs (Intel Xeon), summing to 6.6 min.", "Our DFT code, HSEsol single point with band energies (36 atoms, 4 k-points, bands at 2 k-points, spin-polarised): 8.0 min on 32 vCPUs (AMD EPYC).", "Together these used 92 vCPU-hours."]}}